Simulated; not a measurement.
{"property": "adsorption energy beyond DFT", "adsorbate": "HNMe2", "adsorbate_name": "dimethylamine", "adsorbate_formula": "C2H7N", "surface": "bare Ru(0001)", "series": ["Adsorption of ammonia and the methylamines on bare Ru(0001), changing the number of methyl groups", "Adsorption of the secondary amines on bare Ru(0001), changing the alkyl groups", "Adsorption of HNMe2 on the close-packed faces of bare metals, changing the metal", "Adsorption of HNMe2 on the metals, nitrides and oxides that meet in selective deposition, changing the surface", "Adsorption of HNMe2 on Ru(0001), changing how the surface is ended"], "definition": "The energy of the slab with one adsorbate, less those of the relaxed clean slab and the free adsorbate, so that a negative one means binding. It has no zero-point, thermal or spin–orbit term.", "slab": "The slab was cut from the bulk crystal, with 4 atomic layers. The lowest 2 are held at the bulk's places. Its cell has 64 Ru, and one adsorbate on one side, which is 0.99 per nm².", "structures": "A value beyond DFT is from single points on r²SCAN+rVV10's lattice and structures, and not at its own minimum. The structure with the adsorbate is the lowest found in which it stays whole, from poses that learned potentials proposed. Its N is bonded to 1 Ru of the surface.", "methods": {"RPA": "Exact exchange and the RPA's correlation on PBEsol's orbitals, with PAW, cutoffs of 570 eV for the orbitals and 200 eV for the response, and the DFT code's own corrections for that cutoff and for the mesh. It takes the whole slab, without spin, in a cell 24 Å high, with a shifted 2×2 mesh, and the free adsorbate in a box. The slab has Fermi–Dirac smearing of 0.1 eV.", "the functionals": "Plane-wave PAW DFT, with a dipole correction and Gaussian smearing of 0.2 eV, extrapolated to none. r²SCAN+rVV10 relaxed the slabs at a cutoff of 570 eV with a shifted 2×2 mesh, and their energies are single points with a shifted 3×3 mesh. rev-vdW-DF2 and vdW-DF2 each relaxed the lowest structure and its references again, with no search of its own (so a looser form may be lower in it) and with the slab scaled to its own lattice, at 510 eV (570 for vdW-DF2). The free adsorbate is in a box, at Γ with 0.01 eV of smearing, relaxed from a conformer that the learned potential OrbMol chose. The DFT code's cutoffs are the middle of a smooth edge, and its single points have its search for lower electronic states. The slab's runs have no spin."}, "known_errors": {"beyond DFT": "Against 16 measured energies of NH₃ and small organic molecules on Cu, Ag, Au and Pt, RPA erred by 0.12 eV (18%) on average, and missed our marks for changes between like cases; r²SCAN+rVV10 erred by 0.22 eV (31%) in the same cases. In tests of convergence alone, a finer mesh or a higher response cutoff moved the RPA by 0.01 eV (1%) on average.", "the functionals": "Against 16 measured energies of NH₃ and small organic molecules on Cu, Ag, Au and Pt, r²SCAN+rVV10 failed our check. It missed them by 0.22 eV on average (31% of their mean), always binding too strongly, and changes between like cases by 0.22 eV (42%). The other methods' errors in the energies were 11% in rev-vdW-DF2, 34% in vdW-DF2 and 55% in RPBE (4 cases). Against the RPA on its own structures, on Cu, Ru, Mo and TiN, r²SCAN+rVV10 bound molecules more strongly by 0.42 eV on average (44%, in 38 cases), and atoms and radicals by 0.45 eV (12%, in 17). rev-vdW-DF2 did so by 21% and 13%. In 70 random cases, two searches that were at least as thorough as this one differed by over 0.05 eV in five (by up to 1.2 eV, or about 50%), and in a sixth only one of them found a minimum with the molecule whole. So a lower structure is missed in a few per cent or more. In 25 cases, 1.3 to 2 times the area moved the energy by 0.02 eV on average (1%), and 0.19 at most. On ten metallic faces two more held layers moved CO's and O's energies by 0.06 eV on average (2%), and by 0.13 at most."}, "adsorption_energy_eV": {"RPA": -1.3, "r²SCAN+rVV10": -1.6, "rev-vdW-DF2": -1.41, "vdW-DF2": -1.05}, "agreement": "All the methods agree on the sign.", "structure": {"about": "In Å, from the slab's nearest atom, with z along the outward normal.", "cell_ang": [[10.788, 0.0, 0.0], [-5.394, 9.343, 0.0], [0.0, 0.0, 27.0]], "adsorbate": ["C -1.00 -0.82 2.88", "N 0.06 -0.03 2.22", "C 0.19 1.28 2.88", "H -1.01 -1.83 2.47", "H -0.83 -0.87 3.96", "H -1.96 -0.35 2.68", "H 0.94 -0.53 2.35", "H 1.05 1.81 2.47", "H 0.32 1.17 3.96", "H -0.71 1.87 2.68"], "nearest_atoms_of_the_slab": ["Ru 0.00 0.00 0.00", "Ru 1.37 2.35 -0.08", "Ru -1.35 -2.37 -0.08", "Ru -1.36 2.35 -0.08", "Ru -2.72 0.00 -0.08", "Ru 2.73 -0.01 -0.08", "Ru 1.37 -2.36 -0.08", "Ru 0.01 -4.67 -0.07", "Ru 0.01 4.67 -0.07", "Ru 4.05 2.33 -0.07"]}, "run_times": ["the RPA on PBEsol's orbitals, in the DFT code (74 atoms): 195 s on one H200.", "the RPA on PBEsol's orbitals, in the DFT code (64 atoms): 193 s on one H100.", "the RPA on PBEsol's orbitals, for the free adsorbate, in the DFT code (10 atoms): 26 s on one H100."]}